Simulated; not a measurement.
{"formula": "PtSe2", "space_group": "Pbca", "property": "dielectric response", "method": {"name": "r²SCAN perturbation theory for the field, and r²SCAN+rVV10 finite displacements for the vibrations, at 0 K", "program": "dft", "known_error": "In our tests against measurements, in r²SCAN, electronic permittivities over 5, in transition metals' compounds, were typically 16% too high (12 crystals)."}, "notes": ["In our tests on crystals that have gaps under 1.5 eV and no Pb or Bi, the electronic permittivity was up to 40% off.", "The indices and the reflectance, at normal incidence, hold well below the gap and above the vibrations, and the polarisability is by Clausius and Mossotti's relation. A single permittivity is a mean over directions, and the single index and the reflectance follow from the mean electronic permittivity. The principal indices are listed lowest first, and the birefringence is their spread.", "Tensors have x along a and y in the plane of a and b, and a Born tensor is that of the atom at its site's listed position, with a row for each direction of the field.", "The listed frequencies are harmonic, at Γ and transverse, with each degenerate set given once, and a negative one is imaginary. Stability away from Γ wasn't calculated.", "The values leave out spin–orbit coupling."], "caution": "Some of these results are doubtful; see the notes after them.", "structure": {"cell": {"a": 5.708, "b": 5.856, "c": 8.227}, "sites": [["Pt", "4a", 0, 0, 0], ["Se", "8c", 0.1124, 0.1207, 0.4099]], "relaxed_in": "r²SCAN+rVV10", "starting_structure": "a calculated one from the Alexandria database"}, "values": {"static_permittivity": null, "electronic_permittivity": 11.3, "ionic_permittivity": null, "refractive_index": 3.36, "principal_refractive_indices": [2.623, 3.671, 3.68], "birefringence": 1.057, "reflectance_below_the_gap": 0.293, "electronic_polarisability_Å3_per_formula_unit": 12.7, "static_permittivity_tensor": null, "electronic_permittivity_tensor": [[13.5, 0, 0], [0, 13.5, 0], [0, 0, 6.88]], "born_charges_e": [{"site": "Pt", "mean": -1.05, "tensor": [[-1.48, -0.14, 0.21], [0.28, -1.44, 0.33], [-0.5, 0.01, -0.24]]}, {"site": "Se", "mean": 0.53, "tensor": [[0.74, 0.55, -0.02], [0.63, 0.72, 0.19], [-0.01, -0.02, 0.12]]}], "infrared_active_frequencies_cm-1": [-4, 41, 74, 110, 120, 121, 128, 134, 139, 209, 215, 216, 235, 237, 246], "permittivity_that_each_adds": null, "other_optical_frequencies_cm-1": [18, 74, 106, 129, 163, 164, 165, 168, 209, 222, 223, 245, 246, 246, 247, 249, 266, 267], "highest_polar_longitudinal_frequency_cm-1": 246}, "ground_state": {"method": "r²SCAN+rVV10", "program": "dft", "energy_above_hull_meV_per_atom": 133, "magnetic_order": "none"}, "notes_on_the_results": {"notes": ["Light that passes straight through the layers has indices of 3.671 and 3.680, which differ by 0.009. The least direct gap is only 1.14 eV in r²SCAN+rVV10, whose gaps are usually too narrow, so the electronic permittivity and the figures that grow with it may be too large. In our tests r²SCAN's ε∞ was 7% above measurement in GaAs, but 29% in Cu₂O, whose band edge has d states.", "The static permittivity is too unsure to count as a result. A polar vibration, at 4i cm⁻¹, is too near zero to tell whether the crystal would distort, since for such a vibration a real frequency under 20 cm⁻¹ can't be told from an imaginary one. From the electrons and the real vibrations alone, the static permittivity would be 14.3 along a, 14.3 along b and 6.97 along c, with a mean of 11.8.", "The lowest optical vibration's kinetic energy is 56% Pt and 44% Se, and the highest one's 100% Se.", "The structure's symmetry forbids piezoelectricity.", "The remaining notes are on the crystal's structure and ground state.", "The crystal lies 133 meV per atom above another structure of this formula, a measured one (COD 1539198) in space group P-3m1.", "At its size, the gap in r²SCAN+rVV10 is typically 20 to 40% too narrow, by our tests, and can be under half the real one."]}, "run_times": {"this_property": ["r²SCAN+rVV10 finite-difference Γ-point phonons with their ground state, 2 runs (12 atoms): 1.7 min (90 k-points) and 4.4 min (336 k-points) on 16 vCPUs (Intel Xeon).", "r²SCAN DFPT permittivity and Born charges with their ground state (12 atoms, 90 k-points, further k-points of its own for the field's response): 49 s on 16 vCPUs (Intel Xeon).", "Together these used 1.9 vCPU-hours."]}}